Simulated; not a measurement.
{"formula": "Cu2ZnSiTe2S2", "space_group": "C2", "property": "Pockels effect", "method": {"name": "r²SCAN perturbation theory for χ⁽²⁾, the Raman tensors, the Born charges and the vibrations at Γ, in a clamped cell at 0 K and at low optical frequency", "program": "The DFT code, with our own scripts for combining those by Veithen, Gonze and Ghosez's formula", "known_error": "In our tests on three crystals whose gaps in r²SCAN are under 1.5 eV, CdSe's r was 0.9 times the measured one, GaAs's 1.4 times, and CuCl's had the wrong sign."}, "notes": ["r is in Voigt's notation, with x along a, y along b and z normal to both. Symmetry gives the entries that aren't listed, and all change sign in the inverted crystal.", "Each largest value is over all polarisations of the light and directions of the field. The field's sense, which isn't given, is the one that makes r positive, and its parts' signs follow that.", "A field E changes the refractive index n by −n³rE/2.", "Copper's filled 3d levels lie too high in r²SCAN, which often makes the gap far too narrow, so the electrons' response may be several times too large.", "The electrons' and the ions' parts are given for the six largest entries only.", "The values leave out spin–orbit coupling.", "The remaining notes are on the crystal's structure and ground state.", "r²SCAN puts Cu's and Ag's filled d levels too high, so such a compound's gap is typically 0.6 to 1.1 eV too narrow, and can close."], "values": {"largest_r_pm_per_V": 4.04, "largest_n3r_pm_per_V": 108, "largest_n3r_over_the_permittivity_along_the_field_pm_per_V": 9.72, "of_the_largest_r": {"light_polarised": "at θ = 48° from z and φ = 59° from x", "field": "at θ = 49° from z and φ = 59° from x", "electrons_part_pm_per_V": 3.23, "ions_part_pm_per_V": 0.82, "clamped_permittivity_along_the_field": 11.1, "vibrations_that_give_most": [{"frequency_cm-1": 247, "part_pm_per_V": 0.37, "kinetic_energy": "55% on S, 24% on Si and 15% on Te"}, {"frequency_cm-1": 165, "part_pm_per_V": 0.37, "kinetic_energy": "56% on Te, 25% on Zn and 18% on Cu"}, {"frequency_cm-1": 254, "part_pm_per_V": 0.23, "kinetic_energy": "90% on S"}]}, "r_pm_per_V": {"r32": 2.21, "r63": 2.01, "r52": 1.98, "r43": 1.95, "r41": 1.89, "r22": 1.69, "r12": -0.5, "r61": -0.04}, "electrons_parts_pm_per_V": {"r32": 1.63, "r63": 1.64, "r52": 1.65, "r43": 1.73, "r41": 1.81, "r22": 1.01}, "ions_parts_pm_per_V": {"r32": 0.57, "r63": 0.37, "r52": 0.33, "r43": 0.22, "r41": 0.08, "r22": 0.69}, "refractive_indices_for_light_polarised": {"at θ = 34° from z and φ = 180° from x": 2.899, "along b": 2.936, "at θ = 56° from z and φ = 0° from x": 3.052}}, "structure": {"cell": {"a": 12.405, "b": 5.602, "c": 5.575, "beta": 115.35}, "sites": [["Cu", "4c", 0.2496, 0, 0.3062], ["Zn", "2a", 0, 0.4745, 0], ["Si", "2b", 0, 0.0402, 0.5], ["Te", "4c", 0.1335, 0.7689, 0.871], ["S", "4c", 0.1192, 0.245, 0.383]], "relaxed_in": "r²SCAN", "starting_structure": "a calculated one from the Open Quantum Materials Database"}, "ground_state": {"method": "r²SCAN", "program": "dft", "energy_above_hull_meV_per_atom": 54, "magnetic_order": "none"}, "notes_on_the_results": {"notes": ["The electrons' response keeps r²SCAN's own gap, which is about 1.1 eV on its k-mesh, though a mesh can miss the band edges. The cell is clamped, as above its acoustic resonances, so the part that a piezoelectric strain adds is left out.", "The product n³r is largest for about the same light and field as r.", "The ratio of n³r to the clamped permittivity along the field is largest for about the same light and field as r."]}, "run_times": {"this_property": ["r²SCAN DFPT Raman tensors and χ⁽²⁾ with their ground state (8 atoms, 4×4×4 k-mesh, 9×9×9 k-mesh for the density and further k-points of its own for the field's response): 11 min on 16 vCPUs (AMD EPYC).", "r²SCAN DFPT Γ-point phonons, permittivity and Born charges with their ground state (8 atoms, 128 k-points, further k-points of its own for the field's response): 2.9 min on 4 vCPUs (AMD EPYC 9R45).", "Together these used 3.0 vCPU-hours."]}}